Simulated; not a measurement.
{"formula": "C6H7N3O3", "space_group": "P2_12_12_1", "property": "point defect", "of": {"defect": "N vacancy", "site": ["N", "4a", 0.1868, 0.9266, 0.8715]}, "method": {"name": "HSE06 supercell at one k-point, with the atoms held where r²SCAN+rVV10 left them after a search in PBEsol, and corrected for its size", "program": "VASP 6.6.1, with our DFT code for the band gap and the permittivities, and pydefect 0.10.1 for the correction", "known_error": "Seven anion vacancies' levels were 0.5 eV from measured ones on average."}, "notes": ["Charges from +3 to −1 were calculated, in a supercell of 152 atoms whose images lie 9.0 Å apart. There, at one mean-value k-point, away from Γ, VASP relaxed 19 defect structures with PBEsol, and then, with r²SCAN+rVV10, the best at each charge that the defect held. A relaxation stops, often at its first step in the second functional, once it is predicted to gain under 4 meV more in the first or 8 meV in the second, and that gain is counted. One that runs out of steps may have up to 50 meV left. The size correction (after Kumagai and Oba) uses a static permittivity taken as 2.8 to 3.1 by axis. In our DFT code's perturbation theory with r²SCAN a polar vibration is too near zero in frequency to fix the permittivity, and that vibration is taken as real and very soft. Of three sites it is on the one that is lowest at a charge of +1, by 0.12 and 0.13 eV in PBEsol. Its other charges were started only there, and on another site its levels may differ.", "Only the nearest neighbours are listed, so longer bonds may be left out.", "The remaining notes are on the crystal's structure and ground state.", "In a crystal of molecules, the gap in r²SCAN+rVV10 was typically 35 to 45% narrower than by G₀W₀ in our tests."], "caution": "Some of these results are doubtful; see the notes after them.", "values": {"host_band_gap_eV": 5.21, "stable_charges": [1, 0, -1], "transition_levels": [{"charges": "+1/0", "above_valence_band_eV": 0.76, "below_conduction_band_eV": 4.45}, {"charges": "0/-1", "above_valence_band_eV": 3.74, "below_conduction_band_eV": 1.47}]}, "structure": {"cell": {"a": 5.675, "b": 7.044, "c": 17.011}, "sites": [["C", "4a", 0.0541, 0.0091, 0.1188], ["C", "4a", 0.0587, 0.1445, 0.1883], ["C", "4a", 0.0552, 0.8134, 0.4147], ["C", "4a", 0.14, 0.228, 0.808], ["C", "4a", 0.1767, 0.6575, 0.27], ["C", "4a", 0.1949, 0.1344, 0.8857], ["H", "4a", -0.0033, 0.9101, 0.461], ["H", "4a", 0.008, 0.1571, 0.7724], ["H", "4a", 0.0538, 0.3836, 0.3714], ["H", "4a", 0.0653, 0.1743, 0.9301], ["H", "4a", 0.2024, 0.1196, 0.2293], ["H", "4a", 0.1777, 0.6366, 0.2069], ["H", "4a", 0.2326, 0.9691, 0.1015], ["O", "4a", 0.0514, 0.6227, 0.4423], ["O", "4a", 0.1055, 0.3219, 0.148], ["O", "4a", 0.1265, 0.4304, 0.8097], ["N", "4a", -0.0277, 0.2234, 0.5324], ["N", "4a", 0.1011, 0.8298, 0.9241], ["N", "4a", 0.1868, 0.9266, 0.8715]], "relaxed_in": "r²SCAN+rVV10", "starting_structure": "a measured one from the Crystallography Open Database"}, "ground_state": {"method": "r²SCAN+rVV10", "program": "our DFT code", "energy_above_hull_meV_per_atom": 459, "magnetic_order": "none"}, "notes_on_the_results": {"notes": ["VASP then ran HSE06 on three of the defect's structures and on the perfect cell, with the atoms held. Those are the states that were stable in r²SCAN or might become so, and the hybrid hasn't tested any other charge. The valence-band top is the perfect cell's highest level, moved by r²SCAN's step from its k-point to the true top, and the gap of 5.2 eV is HSE06's by our DFT code.", "As the Fermi level rises through the gap, the defect's charge goes from +1 to 0, then −1. (+1/0) lies 0.76 eV above the valence-band top and 4.45 eV below the conduction-band bottom. (0/−1) lies 3.74 eV above the valence-band top and 1.47 eV below the conduction-band bottom.", "Counting from the valence-band top, the study from r²SCAN+rVV10's energies, in the same gap, has (+1/0) at 0.69 eV; (0/−1) at 3.73 eV.", "At a charge of +1, one H atom nearby moves 2.4 Å, and then has 1 C at 1.10 Å, while 2 other H atoms move 1.7 to 2.2 Å, and one C and one O have formed a bond of 1.69 Å. At a charge of 0, with one unpaired electron and 67% of the atoms' spin on two C, one H atom nearby moves 2.4 Å, and then has 1 C at 1.08 Å, while 2 other H atoms move 1.7 to 2.3 Å, and one C and one O have formed a bond of 1.43 Å. At a charge of −1, one H atom nearby moves 2.1 Å, and then has 1 C at 1.09 Å, while 4 other H atoms move 1.1 to 1.7 Å.", "At a charge of 0, HSE06 leaves a force of 1.5 eV/Å, net of any in the perfect cell, on an atom, so that state might gain up to some tenths of an eV by relaxing.", "In the study in r²SCAN, the last electron at a charge of −1 is bound hardly more deeply, if at all, than one that traps itself in the perfect crystal, which gains 1.36 eV with its self-interaction avoided. So it may belong or pass to the host, and that charge may not be stable. HSE06 often makes so wide a gap too narrow, by a few tenths of an eV or, in the widest, by over 2 eV, so levels may lie further from one edge or both than is given, and one just inside the true gap may be missed.", "The remaining notes are on the crystal's structure and ground state.", "The crystal's relaxation moved far from the starting structure.", "Its volume ends 8% smaller than in the measured structure from which it began. The calculation leaves out thermal and zero-point expansion."]}, "run_times": {"this_property": ["Our DFT code, r²SCAN single point (76 atoms, 12 k-points): 41 s on 4 vCPUs (Intel Xeon).", "Our DFT code, r²SCAN single point (76 atoms, 64 k-points): 64 s on 16 vCPUs (Intel Xeon).", "Our DFT code, r²SCAN single point with band energies, 4 runs (76 atoms): from 15 s (12 k-points, bands at 6 k-points) to 32 s (12 k-points, bands at 17 k-points) on 16 vCPUs (Intel Xeon), summing to 92 s.", "Our DFT code, HSE06 single point with band energies (76 atoms, 8 k-points, bands at 1 k-point): 2.8 min on 16 vCPUs (Intel Xeon).", "Our DFT code, r²SCAN DFPT Γ-point phonons, permittivity and Born charges with their ground state (76 atoms, 12 k-points, further k-points of its own for the field's response): 4.0 min on 16 vCPUs (Intel Xeon).", "pydefect, finite-size charge corrections, 24 runs: 2 to 4 s each on 4 vCPUs, summing to 69 s.", "Its runs, timed or not, include those on the perfect crystal, and the semilocal search for the defect's structures."]}}